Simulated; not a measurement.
{"formula": "SrCuAgAs2", "space_group": "P4/nmm", "property": "orbital make-up of the electronic states", "method": {"name": "r²SCAN, with Löwdin's projections of the states", "program": "our DFT code", "known_error": "In our tests on 61 crystals, our DFT code and VASP agreed within 0.05 eV on a centre and 1 point on a share nine times in ten, but another choice of orbitals often changes a share by 10 to 60% of itself, and typically moves a centre by 0.1 eV, or by 0.3 for an early metal's d and 0.7 for a metal's p."}, "notes": ["Our DFT code projects the states on free atoms' orbitals, made orthogonal by Löwdin's method, and our own script averages over energy, so counts and shares are approximate.", "A shell's centre is the mean energy of the middle 80% of its filled states, over all its element's atoms, and its marks are the means around their 10% and 90% points. Its count includes its share of the bonds, so a formally empty shell has one too.", "Energies are from the Fermi level, and states are counted down to −12 eV, or −17 for As 4s and As 4p. A shell may have gaps between its marks, so its centre is a mean and needn't be a level. Weight in a distant band can pull a mark far out, and the centre too.", "Densities of states are of both spins, and are converged to about 5%, except beside narrow peaks and in dips. Those at the Fermi level are averaged over about 0.1 eV, so beside a steep edge they take in its tail.", "The rest of the states lies in shells that aren't named, such as most elements' outer s, or in no orbital, as between the atoms. Most metals' empty p shells aren't projected on, so their neighbours' counts and shares take in part of that weight.", "The empty d shell of Sr is projected on for the shares, and not for the counts.", "The d shell of Sr is wide enough to take in part of the neighbours' states, so its weight at the Fermi level can be too high."], "structure": {"origin_choice": 2, "cell": {"a": 4.328, "c": 10.95}, "sites": [["Sr", "2c", 0.25, 0.25, 0.2307], ["Cu", "2a", 0.75, 0.25, 0], ["Ag", "2c", 0.25, 0.25, 0.6465], ["As", "2b", 0.75, 0.25, 0.5], ["As", "2c", 0.25, 0.25, 0.8815]], "relaxed_in": "r²SCAN", "starting_structure": "a calculated one from the Open Quantum Materials Database"}, "values": {"filled_shells": {"Cu 3d": {"electrons_per_atom": 9.8, "centre_eV": -2.81, "lower_mark_eV": -3.9, "upper_mark_eV": -1.6}, "Ag 4d": {"electrons_per_atom": 9.8, "centre_eV": -5.33, "lower_mark_eV": -6.1, "upper_mark_eV": -3.8}, "As 4s": {"electrons_per_atom": 1.8, "centre_eV": -11.04, "lower_mark_eV": -12.4, "upper_mark_eV": -5.2}, "As 4p": {"electrons_per_atom": 4.1, "centre_eV": -3.21, "lower_mark_eV": -6.0, "upper_mark_eV": -0.7}}, "states_at_the_fermi_level_per_eV_per_atom": 0.27, "mean_states_per_eV_per_atom_in_ranges_from_the_fermi_level": {"−1.5 to 0 eV": 0.48, "−0.3 to 0 eV": 0.35, "0 to 0.3 eV": 0.23, "0 to 1.5 eV": 0.15}, "shares_at_the_fermi_level_percent": {"As 4p": 62, "Cu 3d": 13, "Sr 4d": 10, "Ag 4d": 6, "As 4s": 4, "the rest": 5}, "states_at_the_fermi_level_per_eV_per_atom_of_its_element": {"Sr 4d": 0.13, "Cu 3d": 0.18, "Ag 4d": 0.078, "As 4s": 0.026, "As 4p": 0.42}}, "ground_state": {"method": "r²SCAN", "program": "our DFT code", "energy_above_hull_meV_per_atom": 78, "magnetic_order": "none"}, "notes_on_the_results": {"notes": ["Within 1.5 eV of the Fermi level the density of states, per eV and atom and averaged over about 0.1 eV, is highest (0.66) at −1.15 eV. Within 1.5 eV of the Fermi level it is lowest (0.096) at +0.90 eV."]}, "run_times": {"this_property": ["Our DFT code, r²SCAN single point with density of states, 2 runs (10 atoms, 256 k-points, 1,350-point k-mesh for the density of states): 16 to 20 s each on 16 vCPUs (AMD EPYC).", "Of these, the runs added for the analysis of the shells (methods run: r²SCAN) used 4.3 vCPU-minutes.", "Of these, the runs added for the analysis of the Fermi level (methods run: r²SCAN) used 5.3 vCPU-minutes.", "A calculation may also rest on runs that weren't added for it."]}}